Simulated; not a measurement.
{"formula": "CeCuCd", "space_group": "P-62m", "property": "electric field gradients and quadrupole couplings", "method": {"name": "r²SCAN", "program": "dft", "known_error": "In our tests on 74 crystals, none a known magnet or with a U, 83 quadrupole couplings lay typically 10% from the measured ones, but small ones can be far off, and in four salts with nearly degenerate d orbitals Fe's Mössbauer splittings were mostly 1.6 to 3 times too large."}, "notes": ["The gradients are for atoms at rest. Vzz is the tensor's principal value of largest size. A coupling is the size of eQVzz/h, for the isotope's tabulated quadrupole moment Q (Stone, IAEA, INDC(NDS)-0833, 2021). A site's number counts its element's sites in the structure's order.", "Spin–orbit coupling is left out, which can move the gradients at and beside Ce. In our tests it moved some heavy elements' by next to nothing, and Bi's in Bi₂Se₃ by over half.", "The gradients are those of the magnetic state, whose order, uneven filling of the orbitals or slight distortion can give a site a gradient or an asymmetry that the structure's symmetry forbids. Where it makes a site's atoms differ, the largest is given. An NQR line leaves out the hyperfine field of that order, which would split it.", "The remaining notes are on the crystal's structure and ground state.", "r²SCAN leaves the 4f electron of trivalent Ce at the Fermi level, which can make an insulator a metal. A partly filled 4f shell has several states in r²SCAN, and a calculation can end in one that is up to 0.1 eV per atom above the lowest.", "r²SCAN can give a metal moments that are too large, or that the real one lacks, and can choose the wrong order."], "caution": "Some of these results are doubtful; see the notes after them.", "structure": {"cell": {"a": 7.598, "c": 4.057}, "sites": [["Ce", "3f", 0.4163, 0, 0], ["Cu", "1a", 0, 0, 0], ["Cu", "2d", "1/3", "2/3", 0.5], ["Cd", "3g", 0.758, 0, 0.5]], "relaxed_in": "r²SCAN", "starting_structure": "a calculated one from the Materials Project"}, "values": {"sites": {"Ce": {"Vzz_1e21_V_per_m2": null}, "Cu1": {"Vzz_1e21_V_per_m2": -0.11, "asymmetry": 0.0, "Vzz_axis": "along c", "isotope": "63Cu", "quadrupole_coupling_size_MHz": 0.579, "highest_NQR_line_MHz": 0.29}, "Cu2": {"Vzz_1e21_V_per_m2": 5.37, "asymmetry": 0.0, "Vzz_axis": "along c", "isotope": "63Cu", "quadrupole_coupling_size_MHz": 28.6, "highest_NQR_line_MHz": 14.3}, "Cd": {"Vzz_1e21_V_per_m2": 1.11, "asymmetry": 0.65}}}, "ground_state": {"method": "r²SCAN", "program": "dft", "energy_above_hull_meV_per_atom": 23, "magnetic_order": "ferromagnetic", "kind_of_order_is_decided_in_this_method": false}, "notes_on_the_results": {"notes": ["In 10²¹ V/m², Vzz comes out as +3.34 (asymmetry 0.44) at Ce. That isn't given as a value, since the f shell may be partly filled, and this calculation can't be relied on for which of its orbitals are filled.", "At Cu1, a coarser mesh of k-points changes the gradient by 11%.", "By Löwdin's projections, Cu1's d orbitals hold 9.79 electrons, and dxy + dx²−y² − (dxz + dyz)/2 − dz² is −0.01, with z along the axis of Vzz; Cu2's d orbitals hold 9.70 electrons, and dxy + dx²−y² − (dxz + dyz)/2 − dz² is +0.02, with z along the axis of Vzz. These counts move charge from anions to cations, so they compare only between sites with like neighbours, and to about 0.03 electron. A positive imbalance makes Vzz more positive, but uneven p orbitals, which aren't counted, often outweigh it.", "At Cd, a coarser mesh of k-points may change the gradient by up to a quarter, or by 0.04 × 10²¹ V/m² where it is small.", "The remaining notes are on the crystal's structure and ground state.", "Learned potentials relaxed some other structures of this formula and put them higher, and DFT didn't calculate them, so one may still be lower.", "The magnetic order is undecided, since the lowest states are too close to rank with confidence.", "The magnetic order is in doubt, since the runs that ranked the orders may have filled the orbitals differently."]}, "run_times": {"this_property": ["r²SCAN single point with electric field gradients, 2 runs (9 atoms, spin-polarised): 4.0 min (1,296 k-points) and 4.8 min (2,420 k-points) on 16 vCPUs (AMD EPYC).", "r²SCAN single point (9 atoms, 576 k-points, spin-polarised): 6.9 min on 4 vCPUs (AMD EPYC).", "Together these used 2.8 vCPU-hours."]}}